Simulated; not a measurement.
{"material": "A free film of β (C2/m) Ga2O3 with (-201) faces, 6 layers of cations thick, in a 2×1 cell, at its crystal's own lattice, with 1 × (H2O taken up) on each face of the cell", "series": ["A free film of β (C2/m) Ga2O3 with (-201) faces, 6 layers of cations thick, in a 2×1 cell, at its crystal's own lattice, with n × (H2O taken up) on each face of the cell. What changes is the number n.", "A free film of β (C2/m) Ga2O3 with (-201) faces, 6 layers of cations thick, in a 2×1 cell, at its crystal's own lattice, with both faces ended alike. What changes is the ending."], "method": "Plane-wave PAW DFT in VASP 6.6.1, with static nuclei and a 600 eV cutoff, on a neutral periodic film of Ga24O38H4 with 14 Å of vacuum and a dipole correction. It was cut from the crystal's r²SCAN+rVV10 structure (indexed on a cell of 12.246, 3.042 and 5.813 Å at 90.0°, 103.8° and 90.0°), with a face of 6.084 × 7.527 Å at 78.3°. Energies are on a 2×2 k-mesh that is shifted off Γ. Levels are on a 3×2 one with Γ, which can miss a band's edge, and so are HSE06's energies, as differences from r²SCAN+rVV10's. One-shot HSE06 is HSE06's energy and levels on r²SCAN+rVV10's orbitals, without self-consistency. There is no vibrational energy, substrate or electrode. The learned potential PET-MAD, with an electrostatic term of ours, relaxed 453 arrangements of a face on 1 cut of the crystal, with the inside held, and then 48 whole films. With its steps, r²SCAN+rVV10 relaxed 3 structures, and this is the lowest that keeps the phase. The others ended +0.03 and +0.04 eV from it. No larger cell was searched, and no other phase unless the film fell into it. Its cations were cut only as they can be in the face's smallest cell. Every atom was free, with no symmetry. The other functionals' values are single points on that structure and on its crystal's. By our own marks, a film keeps its phase if at most a twentieth of its middle layers' bonds break, as few are new, and as vectors they lie within 0.35 Å of the crystal's on average. A bond that moves by over 1.2 Å counts as broken.", "known_errors": ["r²SCAN+rVV10's adsorption energies of water, with no vibrations, against 10 heats measured on oxides' powders: 39% off on average (our mark is 25%), and 10 are too large in size; the changes between them are 59% off (mark 50%), and 26 of 33 go the right way. This missed our marks.", "r²SCAN+rVV10's adsorption energies of water and ammonia, with no vibrations, against 6 from thermal desorption off single faces of TiO2 and MgO: 24% off on average (our mark is 25%), and 5 are too large in size; the changes between them are 40% off (mark 50%), and 6 of 6 go the right way. This met our marks.", "r²SCAN+rVV10's surface energies with water, against 7 measured on powders: 62% off on average (our mark is 25%), and 0 are too large in size; the changes between them are 92% off (mark 50%), and 13 of 17 go the right way. This missed our marks.", "The crystals' ionisation energies in HSE06, one-shot or self-consistent, against 9 from photoemission on oxides and GaN: 7% off on average (our mark is 10%), and 3 are too large in size; the changes between them are 71% off (mark 50%), and 24 of 27 go the right way. This missed our marks.", "A search with twice the effort, from another seed, found a lower form, by over 0.02 J/m², in 3 of 34 films with an ending or moved ions that keep their phase. The largest gain was 0.09 J/m², or 8% of their mean surface energy.", "The records give the forms so found, but a film with no such start may have missed as much.", "With hydrogen on the faces, the levels depend on which of several nearly tied arrangements is lowest. In 33 of our first 94 watered films with several forms, those within 0.1 eV of each other differed by over 0.5 eV in the vacuum's step, and by up to 1.9 eV, or 30% of an ionisation energy.", "In PBEsol, Quantum ESPRESSO's energies for each area differ from VASP's by 1.1% on average, in 82 of our bare films.", "On average over the 11 of our bare Ga2O3 films that had both, one-shot HSE06 differs from self-consistent HSE06 by 0.3% in the energy for each area, +0.09 eV (+1.2%) in the ionisation energy and +0.02 eV (+0.5%) in the gap."], "thickness_at_the_crystal's_density_nm": 1.41, "r²SCAN+rVV10_phase": "Of the 56 bonds that its middle has as cut, it has broken 0, and it has made 0 new. As vectors they lie 0.07 Å from the crystal's. The coordination there is 4.9. So it keeps its phase.", "energies": {"about": "The film's energy over that of its crystal and the gases, for the area of its two faces, so it's their mean. The cell takes up 2 H2O, as free molecules at 0 K.", "surface_energy_J_per_m2": {"r²SCAN+rVV10": 0.706, "r²SCAN": 0.523, "PBEsol": 0.437, "LDA": 0.514, "one-shot HSE06": 0.423, "spread_as_percent_of_the_main_value": 40}, "the_compound's_usual_phase": "β (C2/m)", "the_film's_energy_over_that_phase's_crystal_and_the_gases_meV_per_cation": {"r²SCAN+rVV10": 164.7, "r²SCAN": 122.1, "PBEsol": 101.9, "LDA": 119.9, "one-shot HSE06": 98.8}, "coverage": "2.23 × (H2O taken up) per nm²", "energy_of_the_change_from_the_bare_film_eV": {"for": "each (H2O taken up)", "r²SCAN+rVV10": -1.638, "r²SCAN": -1.557, "PBEsol": -1.337, "LDA": -1.569, "one-shot HSE06": -1.463, "methods_agree_on_the_sign": "yes"}}, "r²SCAN+rVV10_stress": {"about": "The film's stress beyond its crystal's, as the mean of its two faces. It's positive where a face would shrink, and x is along the cell's first axis.", "surface_stress_N_per_m": {"xx": -0.92, "yy": -0.63, "xy": -0.05}}, "levels_eV": {"the_top's_vacuum_over_the_bottom's": {"r²SCAN+rVV10": 0.01, "r²SCAN": 0.01, "PBEsol": 0.01, "LDA": 0.01}, "about_the_edges": "Against the vacuum beside each face. The film's own edges are its last filled and first empty levels, wherever in the film they lie. The crystal's edges are those of the bulk, placed by the mean potential at the middle layers' cations, so they leave out surface states and confinement.", "the_film's_own_edges": {"r²SCAN+rVV10": {"top": {"ionisation_energy": 7.34, "electron_affinity": 4.52}, "bottom": {"ionisation_energy": 7.34, "electron_affinity": 4.51}, "gap": 2.83}, "one-shot HSE06": {"top": {"ionisation_energy": 8.3, "electron_affinity": 4.2}, "bottom": {"ionisation_energy": 8.29, "electron_affinity": 4.19}, "gap": 4.09}}, "the_crystal's_edges": {"r²SCAN+rVV10": {"top": {"ionisation_energy": 7.79, "electron_affinity": 4.85}, "bottom": {"ionisation_energy": 7.78, "electron_affinity": 4.84}, "gap": 2.94}, "one-shot HSE06": {"top": {"ionisation_energy": 8.64, "electron_affinity": 4.52}, "bottom": {"ionisation_energy": 8.63, "electron_affinity": 4.51}, "gap": 4.12}}, "change_in_the_crystal's_ionisation_energy_from_the_bare_film_as_the_faces'_mean": {"r²SCAN+rVV10": -0.53, "one-shot HSE06": -0.54, "methods_agree_on_the_sign": "yes"}}, "r²SCAN+rVV10_structure": {"about": "Coordinations are Hoppe's effective ones, with their weighted bond lengths. An anion's charge is Bader's, with its hydrogens'. A face's anions are those down to 1.2 Å under its outer layer of cations.", "space_group_within_0.05_A": "P-1", "its_cut_leaves_two_like_faces": true, "the_crystal": {"coordination": 4.9, "bond_A": 1.931, "bader_charge_e": 1.96, "anions": ["8 O on 3 cations at 1.89 Å, -1.30 e", "4 O on 4 cations at 2.01 Å, -1.31 e"]}, "layers_of_cations_from_the_top": {"coordination": [4.6, 4.9, 4.9, 4.9, 4.9, 4.6], "bond_A": [1.916, 1.929, 1.931, 1.931, 1.929, 1.916], "bader_charge_e": [1.95, 1.95, 1.95, 1.95, 1.95, 1.95]}, "each_face's_anions_and_any_foreign_ones_inside": {"top": ["5 O on 3 cations at 1.89 Å, -1.28 e", "1 OH on 1 cation at 1.79 Å, -0.64 e", "1 OH on 3 cations at 2.07 Å, -0.64 e"], "bottom": ["5 O on 3 cations at 1.89 Å, -1.28 e", "1 OH on 1 cation at 1.79 Å, -0.64 e", "1 OH on 3 cations at 2.07 Å, -0.64 e"]}, "cell_A": [[6.084, 0.0, 0.0], [1.521, 7.371, 0.0], [0.0, 0.0, 32.1]], "fractional_positions": {"H": "0.8141 0.7155 0.7817; 0.4356 0.2697 0.7082; 0.4630 0.1407 0.2918; 0.0831 0.6937 0.2183", "O": "0.7905 0.8153 0.7624; 0.6081 0.6002 0.6934; 0.0891 0.6030 0.6933; 0.4289 0.2850 0.6784; 0.9300 0.2811 0.6766; 0.2662 0.9509 0.6758; 0.7571 0.9484 0.6753; 0.3614 0.5498 0.6266; 0.8717 0.5168 0.6153; 0.2160 0.1922 0.6140; 0.6905 0.1920 0.6139; 0.0355 0.8617 0.6070; 0.5346 0.8549 0.6056; 0.9785 0.0915 0.5374; 0.4779 0.0914 0.5372; 0.1436 0.4363 0.5340; 0.6398 0.4364 0.5337; 0.8123 0.7599 0.5317; 0.3095 0.7580 0.5308; 0.5893 0.6522 0.4693; 0.0866 0.6503 0.4684; 0.2592 0.9737 0.4663; 0.7551 0.9738 0.4660; 0.4209 0.3188 0.4629; 0.9204 0.3186 0.4627; 0.3641 0.5556 0.3945; 0.8630 0.5487 0.3931; 0.2081 0.2184 0.3862; 0.6825 0.2182 0.3861; 0.0269 0.8934 0.3848; 0.5371 0.8607 0.3734; 0.1415 0.4624 0.3249; 0.6323 0.4598 0.3243; 0.9685 0.1296 0.3235; 0.4696 0.1256 0.3217; 0.8093 0.8077 0.3066; 0.2902 0.8105 0.3066; 0.1083 0.5943 0.2377", "Ga": "0.8115 0.7444 0.7091; 0.3232 0.7069 0.6797; 0.1285 0.4118 0.6503; 0.6661 0.4123 0.6502; 0.9826 0.0550 0.6497; 0.4886 0.0527 0.6451; 0.8174 0.7388 0.5902; 0.3113 0.7421 0.5880; 0.1998 0.2063 0.5567; 0.6993 0.2063 0.5564; 0.8715 0.5216 0.5015; 0.3694 0.5205 0.5005; 0.5294 0.8896 0.4996; 0.0273 0.8886 0.4985; 0.1996 0.2040 0.4437; 0.6990 0.2039 0.4434; 0.5871 0.6688 0.4121; 0.0812 0.6714 0.4098; 0.4101 0.3578 0.3550; 0.9159 0.3558 0.3504; 0.2324 0.9983 0.3499; 0.7700 0.9988 0.3498; 0.5751 0.7038 0.3203; 0.0868 0.6662 0.2909"}}, "run_times": ["a crystal's r²SCAN+rVV10 relaxation in VASP, with steps from PET-MAD (10 atoms): 616 s on 16 vCPUs (AMD EPYC).", "a search of the faces with the learned potential PET-MAD, 5 runs (30 to 66 atoms): 102 to 296 s each on 16 vCPUs (AMD EPYC, Intel Xeon).", "a film's r²SCAN+rVV10 relaxation in VASP, with steps from PET-MAD (30 atoms): 1,160 s on 16 vCPUs (Intel Xeon).", "a film's r²SCAN+rVV10 relaxation in VASP, with steps from PET-MAD, 4 runs (66 atoms): 784 to 2,357 s each on 32 vCPUs (AMD EPYC, Intel Xeon).", "relaxations with the learned potential PET-MAD (66 atoms): 28 s on 8 vCPUs (Intel Xeon).", "a film's single points in VASP, in r²SCAN+rVV10, r²SCAN, PBEsol and the LDA, with Bader's charges by critic2 (66 atoms): 1,497 s on 32 vCPUs (AMD EPYC).", "a film's one-shot HSE06 single point in VASP, after one in r²SCAN+rVV10 (66 atoms): 1,087 s on 32 vCPUs (AMD EPYC).", "a crystal's single points in VASP, in r²SCAN+rVV10, r²SCAN, PBEsol and the LDA, with Bader's charges by critic2, 2 runs (10 to 20 atoms): 281 to 570 s each on 16 vCPUs (AMD EPYC, Intel Xeon).", "a crystal's one-shot HSE06 single point in VASP, after one in r²SCAN+rVV10, 3 runs (10 to 20 atoms): 211 to 609 s each on 16 vCPUs (AMD EPYC, Intel Xeon).", "a film's single points in VASP, in r²SCAN+rVV10, r²SCAN, PBEsol and the LDA, with Bader's charges by critic2 (30 atoms): 724 s on 16 vCPUs (AMD EPYC).", "a film's one-shot HSE06 single point in VASP, after one in r²SCAN+rVV10 (30 atoms): 759 s on 16 vCPUs (AMD EPYC).", "a crystal's single points in VASP, in r²SCAN+rVV10, r²SCAN, PBEsol and the LDA, with Bader's charges by critic2 (10 atoms): 376 s on 8 vCPUs (Intel Xeon).", "a molecule's r²SCAN+rVV10 relaxation in VASP, and its single points in the other functionals (3 atoms): 457 s on 16 vCPUs (AMD EPYC)."]}